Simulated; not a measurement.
{"formula": "Hf2Co3Si4", "space_group": "Pbcn", "property": "electric field gradients and quadrupole couplings", "method": {"name": "r²SCAN", "program": "dft", "known_error": "In our tests on 74 crystals, 83 quadrupole couplings of various elements lay typically 10% from the measured ones, and within 25% four times in five, though small ones can be far off."}, "notes": ["The gradients are for atoms at rest. Vzz is the tensor's principal value of largest size. A coupling is the size of eQVzz/h, for the isotope's tabulated quadrupole moment Q (Stone, IAEA, INDC(NDS)-0833, 2021). A site's number counts its element's sites in the structure's order.", "Spin–orbit coupling is left out, which can move the gradients at and beside Hf. In our tests it moved some heavy elements' by next to nothing, and Bi's in Bi₂Se₃ by over half."], "caution": "Some of these results are doubtful; see the notes after them.", "structure": {"cell": {"a": 6.681, "b": 5.158, "c": 13.584}, "sites": [["Hf", "8d", 0.1015, 0.23, 0.1456], ["Co", "4c", 0, 0.7237, 0.25], ["Co", "8d", 0.2227, 0.0066, 0.4818], ["Si", "8d", 0.0178, 0.2846, 0.5685], ["Si", "8d", 0.2463, 0.0208, 0.8133]], "relaxed_in": "r²SCAN", "starting_structure": "a calculated one from the Materials Project"}, "values": {"sites": {"Hf": {"Vzz_1e21_V_per_m2": -16.8, "asymmetry": 0.89, "isotope": "177Hf", "quadrupole_coupling_size_MHz": 1365, "highest_NQR_line_MHz": 268}, "Co1": {"Vzz_1e21_V_per_m2": -3.62, "asymmetry": 0.2, "Vzz_axis": "at 35° to its shortest bond (to Si)", "isotope": "59Co", "quadrupole_coupling_size_MHz": 36.7, "highest_NQR_line_MHz": 7.84}, "Co2": {"Vzz_1e21_V_per_m2": -2.83, "asymmetry": 0.2, "Vzz_axis": "at 25° to its shortest bond (to Si)", "isotope": "59Co", "quadrupole_coupling_size_MHz": 28.7, "highest_NQR_line_MHz": 6.12}, "Si1": {"Vzz_1e21_V_per_m2": 2.75, "asymmetry": 0.91}, "Si2": {"Vzz_1e21_V_per_m2": 3.46, "asymmetry": 0.35}}}, "ground_state": {"method": "r²SCAN", "program": "dft", "energy_above_hull_meV_per_atom": 0, "magnetic_order": "none"}, "notes_on_the_results": {"notes": ["By Löwdin's projections, Co1's d orbitals hold 8.04 electrons, and dxy + dx²−y² − (dxz + dyz)/2 − dz² is −0.07, with z along the axis of Vzz; Co2's d orbitals hold 8.02 electrons, and dxy + dx²−y² − (dxz + dyz)/2 − dz² is −0.03, with z along the axis of Vzz. These counts move charge from anions to cations, so they compare only between sites with like neighbours, and to about 0.03 electron. A positive imbalance makes Vzz more positive, but uneven p orbitals, which aren't counted, often outweigh it.", "At Hf, Si1 and Si2, a coarser mesh of k-points may change the gradient by up to a quarter, or by 0.04 × 10²¹ V/m² where it is small.", "Where the asymmetry is near 1, Vzz's sign and axis say little.", "The remaining notes are on the crystal's structure and ground state.", "An estimate puts this formula's other structure higher. It rests on a stored DFT result in the DFT code's r²SCAN."]}, "run_times": {"this_property": ["r²SCAN single point with electric field gradients, 2 runs (36 atoms): 37 s (126 k-points) and 44 s (216 k-points) on 16 vCPUs (AMD EPYC).", "r²SCAN single point (36 atoms, 192 k-points): 68 s on 16 vCPUs (AMD EPYC).", "Together these used 40 vCPU-minutes."]}}